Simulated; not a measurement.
{"formula": "CaIn6Bi", "space_group": "Cmmm", "property": "Bader charges", "method": {"name": "r²SCAN, with Bader's analysis of the density", "program": "our DFT code", "known_error": "In our tests on over 100 crystals, our DFT code's and VASP's mean charges of an element differed by 0.01 e in the median, and by about 0.3 e at most, in perchlorates, where our DFT code's match a calculation with all the electrons."}, "notes": ["Sites are numbered by element in the order of the structure's list, and are given only where an element's atoms differ by 0.05 e or more.", "A Bader charge is not an oxidation state: in a salt it's usually smaller, and in an alloy it also counts how the atoms share the space.", "Our own script averages the atoms' charges, and gives any maximum of the density on a bond between two like atoms of a non-metal or metalloid to those atoms.", "Electrons between the atoms, as in an electride, count as an atom's unless the density has a maximum there.", "The values leave out spin–orbit coupling."], "values": {"mean_charges_e": {"Ca": 1.34, "In": -0.14, "Bi": -0.51}, "charges_of_unlike_sites_e": {"In1": -0.16, "In2": -0.14, "In3": -0.11}, "mean_basin_volumes_Å3": {"Ca": 15.4, "In": 28.6, "Bi": 33.4}}, "structure": {"cell": {"a": 6.962, "b": 11.237, "c": 5.634}, "sites": [["Ca", "2a", 0, 0, 0], ["In", "4e", 0.25, 0.25, 0], ["In", "4h", 0.2844, 0, 0.5], ["In", "4j", 0, 0.2189, 0.5], ["Bi", "2b", 0.5, 0, 0]], "relaxed_in": "r²SCAN", "starting_structure": "a calculated one from the Alexandria database"}, "ground_state": {"method": "r²SCAN", "program": "our DFT code", "energy_above_hull_meV_per_atom": 108, "magnetic_order": "none"}, "run_times": {"this_property": ["Our DFT code, r²SCAN single point with Bader charges (8 atoms, 420 k-points): 47 s on 4 vCPUs (Intel Xeon)."]}}